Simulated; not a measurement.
{"formula": "Sr6Nb2O11", "space_group": "P1", "property": "refractive index and optical absorption", "method": {"name": "r²SCAN by independent particles, moved to HSE06's gap, without excitons, local fields, phonons or spin–orbit coupling", "program": "dft", "known_error": "In our tests on 54 crystals with direct gaps over 1.2 eV, it missed the refractive index measured below the gap by 3% on average, while Abbe numbers were about a quarter too high, and absorption near the edge was often only half the measured."}, "notes": ["The onsets share the error of HSE06's gap. In our tests on 35 oxides of early transition metals to which it gave over 4 eV, HSE06's gap was always wider than the measured one, mostly an edge of absorption, by 1.0 eV on average.", "The remaining notes are on the crystal's structure and ground state.", "In a wide-gap oxide of Ti, V, Nb, Ta, Mo or W, the gap in r²SCAN is typically 0 to 15% below the measured edge of absorption, by our tests."], "caution": "The crystal's structure or ground state is in some doubt; see the notes after the results.", "values": {"refractive_index_at_long_wavelengths": 1.93, "electronic_permittivity": 3.72, "refractive_index_at_589_nm": 1.97, "refractive_index_at_589_nm_by_polarisation": {"at 22° from a": 1.96, "at 53° from b": 1.97, "nearly perpendicular to the ab plane": 1.98}, "birefringence_at_long_wavelengths": 0.019, "birefringence_at_589_nm": 0.019, "abbe_number": 34, "onset_of_direct_absorption_at_1_per_μm_eV": 5.27, "onset_above_band_gap_eV": 0.21, "onset_of_direct_absorption_at_10_per_μm_eV": 5.52, "direct_absorption_at_589_nm_per_μm": 0, "efficiency_of_an_ideal_solar_cell_0.5_μm_thick_by_direct_absorption_percent": 0.0}, "structure": {"cell": {"a": 5.973, "b": 5.945, "c": 19.327, "alpha": 97.98, "beta": 91.18, "gamma": 119.96}, "sites": [["Sr", "1a", 0, 0, 0], ["Sr", "1a", 0.0402, 0.9169, 0.8109], ["Sr", "1a", 0.0901, 0.1156, 0.1833], ["Sr", "1a", 0.2728, 0.4516, 0.599], ["Sr", "1a", 0.3151, 0.6245, 0.9699], ["Sr", "1a", 0.3553, 0.5862, 0.7816], ["Sr", "1a", 0.4587, 0.8468, 0.311], ["Sr", "1a", 0.6009, 1.0775, 0.4998], ["Sr", "1a", 0.6357, 0.1645, 0.6831], ["Sr", "1a", 0.7227, 0.3863, 0.0987], ["Sr", "1a", 0.8093, 0.5013, 0.2816], ["Sr", "1a", 0.9071, 0.7331, 0.4705], ["Nb", "1a", 0.2636, 0.2915, 0.3907], ["Nb", "1a", 0.4068, 0.7485, 0.1404], ["Nb", "1a", 0.6747, 0.3492, 0.8907], ["Nb", "1a", 0.9593, 0.8155, 0.6406], ["O", "1a", 0.0843, 0.2491, 0.4709], ["O", "1a", 0.1079, 0.9038, 0.3648], ["O", "1a", 0.123, 0.3369, 0.3099], ["O", "1a", 0.2085, 0.1609, 0.7025], ["O", "1a", 0.2441, 0.8657, 0.5776], ["O", "1a", 0.0618, 0.6179, 0.698], ["O", "1a", 0.1587, 0.3927, 0.0873], ["O", "1a", 0.1308, 0.7206, 0.2017], ["O", "1a", 0.2947, 0.9233, 0.0756], ["O", "1a", 0.3184, 0.2197, 0.9191], ["O", "1a", 0.4964, 0.6784, 0.4183], ["O", "1a", 0.5422, 1.0891, 0.81], ["O", "1a", 0.5953, 0.2913, 0.3895], ["O", "1a", 0.6749, 0.772, 0.0761], ["O", "1a", 0.5281, 0.5804, 0.2044], ["O", "1a", 0.6754, 0.6815, 0.8899], ["O", "1a", 0.6558, 0.0994, 0.1977], ["O", "1a", 0.7071, 0.4818, 0.5757], ["O", "1a", 0.8453, 1.0058, 0.586], ["O", "1a", 0.685, 0.7641, 0.7037], ["O", "1a", 0.8034, 0.2884, 0.9711], ["O", "1a", 1.033, 0.5518, 0.863]], "relaxed_in": "r²SCAN", "starting_structure": "a calculated one from the Materials Project"}, "ground_state": {"method": "r²SCAN", "program": "dft", "energy_above_hull_meV_per_atom": 0, "magnetic_order": "none"}, "notes_on_the_results": {"notes": ["Every transition is moved up by 1.02 eV, which makes the least direct gap 5.12 eV, as in HSE06. The band gap in HSE06 is 5.05 eV, and without phonons nothing is absorbed between the two.", "The transition across r²SCAN's least direct gap, at Γ, is forbidden or nearly so: its Kane energy 2|p|²/m is under 0.01 eV. The first transition at that point whose mean Kane energy is 1 eV or more lies 0.38 eV higher.", "Some polarisation reaches 1 per μm at 5.25 eV, and at 5.40 eV all of them do, a spread of 0.15 eV. The first polarisation lies at 51° from a and the last at 18° from b, 69° apart. In between, the strongest absorption falls back to 1.6 per μm, at 5.38 eV.", "Up to 12 eV, the mean ε₂, smoothed, has peaks of 5.2 at 6.5 eV and 4.7 at 9.1 eV.", "The remaining notes are on the crystal's structure and ground state.", "The crystal's relaxation moved far from the starting structure."]}, "run_times": {"this_property": ["HSE06 single point with band energies (38 atoms, 16 k-points, bands at 5 k-points): 74 s on 32 vCPUs (AMD EPYC).", "r²SCAN single point with independent-particle optics, 2 runs (38 atoms, 40 k-points): 56 s (1 k-point for the optics, 148 empty bands) and 26 min (201 empty bands) on 16 vCPUs (AMD EPYC).", "Together these used 7.8 vCPU-hours."]}}